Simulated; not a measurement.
{"formula": "BaFeTeO6", "space_group": "P312", "property": "electronic permittivity and Born charges", "method": {"name": "HSE06 perturbation theory, with the ions held, on the structure from r²SCAN+U (U = 2.5 eV on Fe), in its magnetic order and averaged over that order's domains", "program": "dft", "known_error": "In our tests of HSE06 on 15 magnetic insulators, beside four in which it gave no value or didn't finish, the electronic permittivity was typically 6% from the measured one, and no crystal's mean error was much over 10%, except in two compounds of Eu, whose values were 20 and 51% too high."}, "notes": ["The indices and the reflectance, at normal incidence, hold well below the gap and above the vibrations, and the polarisability is by Clausius and Mossotti's relation. A single permittivity is a mean over directions, and the single index and the reflectance follow from the mean electronic permittivity. The principal indices are listed lowest first, and the birefringence is their spread.", "Tensors have x along a and y in the plane of a and b, and a Born tensor is that of the atom at its site's listed position, with a row for each direction of the field.", "The structure's stability wasn't tested in HSE06.", "The values leave out spin–orbit coupling.", "The remaining notes are on the crystal's structure and ground state.", "In our tests on oxides, the gap in r²SCAN with a U missed measured ones by 0.5 eV on average, and was about as often too wide as too narrow.", "r²SCAN+U can choose the wrong magnetic order, or give one to a crystal that really has none."], "caution": "Some of these results are doubtful; see the notes after them.", "values": {"electronic_permittivity": 4.32, "refractive_index": 2.08, "principal_refractive_indices": [1.78, 2.211, 2.211], "birefringence": 0.432, "reflectance_below_the_gap": 0.123, "electronic_polarisability_Å3_per_formula_unit": 16.9, "electronic_permittivity_tensor": [[4.89, 0, 0], [0, 4.89, 0], [0, 0, 3.17]], "born_charges_e": [{"site": "Ba", "mean": 2.94, "tensor": [[2.51, 0, 0], [0, 2.51, 0], [0, 0, 3.8]]}, {"site": "Fe", "mean": 3.58, "tensor": [[4.37, 0, 0], [0, 4.37, 0], [0, 0, 2.0]]}, {"site": "Te", "mean": 5.25, "tensor": [[6.78, 0, 0], [0, 6.78, 0], [0, 0, 2.2]]}, {"site": "O", "mean": -1.96, "tensor": [[-2.49, -0.72, 0.15], [-0.78, -2.06, 0.44], [-0.11, 0.48, -1.33]]}]}, "structure": {"cell": {"a": 5.182, "c": 5.787}, "sites": [["Ba", "1a", 0, 0, 0], ["Fe", "1d", "1/3", "2/3", 0.5], ["Te", "1f", "2/3", "1/3", 0.5], ["O", "6l", -0.0037, 0.3862, 0.6893]], "relaxed_in": "r²SCAN+U (U = 2.5 eV on Fe)", "starting_structure": "a calculated one from the Alexandria database"}, "ground_state": {"method": "r²SCAN+U", "program": "dft", "energy_above_hull_meV_per_atom": 13, "magnetic_order": "ferromagnetic", "kind_of_order_is_decided_in_this_method": false}, "notes_on_the_results": {"notes": ["Where the gap without exact exchange is narrow or closed, as it is here, HSE06's electronic permittivity can be far off.", "The remaining notes are on the crystal's structure and ground state.", "The magnetic order is undecided, since the lowest states are too close to rank with confidence.", "A distortion to a lower symmetry strains the crystal by up to 2.6% and shifts atoms by up to 0.08 Å, which is averaged out in the structure that is given."]}, "run_times": {"this_property": ["HSE06 single point (9 atoms, 60 k-points, spin-polarised): 2.9 min on 16 vCPUs (AMD EPYC).", "HSE06 DFPT permittivity and Born charges with their ground state (9 atoms, 60 k-points, further k-points of its own for the field's response, spin-polarised): 4.7 min on 32 vCPUs (AMD EPYC).", "Together these used 3.3 vCPU-hours."]}}